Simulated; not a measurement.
{"formula": "ZrGeTe4", "space_group": "Cmc2_1", "property": "an insulator's quasiparticle gap, as photoemission measures it", "method": {"name": "G₀W₀, starting from the crystal as relaxed in r²SCAN+rVV10", "program": "dft", "settings": {"start": "HSE06"}, "as_run": ["G₀W₀ from HSE06, by the DFT code, on the structure that r²SCAN+rVV10 relaxed in the DFT code, with the screening's full dependence on frequency and without spin–orbit coupling or phonons."], "by_quantity": ["band gap, least direct gap: G₀W₀ from HSE06"], "in_general": "One step of many-body perturbation theory corrects a starting functional's band edges for screened exchange and correlation. Excitons, phonons and spin–orbit coupling, which usually lower absorption edges, are left out. Started from r²SCAN it averaged 0.1 eV above 24 simple solids' measured gaps, and started from HSE06 0.3, scattering by 0.2. From r²SCAN, shallow filled d levels left gaps too narrow, by 1.4 eV in CuCl and 0.5 in ZnO, probably partly because our basis is incomplete. The DFT code calculates the quasiparticle levels. Our own scripts extrapolate them in plane waves and k-points, interpolate the corrections onto the crystal's denser bands, and for heavy atoms may estimate spin–orbit coupling from its effect in r²SCAN."}, "notes": ["G₀W₀ from HSE06, by the DFT code, on the structure that r²SCAN+rVV10 relaxed in the DFT code, with the screening's full dependence on frequency and without spin–orbit coupling or phonons."], "caution": "Some of these results are doubtful; see the notes after them.", "structure": {"cell": {"a": 4.007, "b": 16.194, "c": 11.078}, "sites": [["Zr", "4a", 0, 0.1529, 0], ["Ge", "4a", 0, 0.2716, 0.1911], ["Te", "4a", 0, 0.1208, 0.7264], ["Te", "4a", 0, 0.2217, 0.4233], ["Te", "4a", 0, 0.3994, 0.6859], ["Te", "4a", 0, 0.4815, 0.4698]], "relaxed_in": "r²SCAN+rVV10", "starting_structure": "a measured one from the Crystallography Open Database"}, "values": {"band_gap_by_G₀W₀_from_HSE06_in_eV": 0.88, "least_direct_gap_by_G₀W₀_from_HSE06_in_eV": 1.01, "excess_of_the_least_direct_gap_over_the_band_gap_by_G₀W₀_from_HSE06_in_eV": 0.13}, "notes_on_the_results": {"notes": ["Band gap by G₀W₀: 0.88 eV, indirect, from the zone-boundary point k = (0, 1, 0) to the zone-boundary point k = (0, 0, 0.5). The least direct gap is 1.01 eV, at the zone-boundary point k = (0, 1, 0). Here k is in the reciprocal axes of the conventional cell.", "In HSE06, G₀W₀'s two edge states lie 0.74 eV apart. With bare exact exchange in place of HSE06's exchange and correlation they would lie 5.1 eV apart, so screening takes back 4.2 eV. The quasiparticles' weights Z are 0.77 at the top and 0.77 at the bottom.", "Convergence: 20 k-points, with the screening and the empty bands cut off at 100 eV, give an unconverged 0.84 eV. Extrapolating the mesh, from 10 and 20 points, changes that by −0.02 eV. Extrapolating the basis, by runs with harder PAW files and cutoffs of up to 260 eV on a coarser mesh, and by a remainder that is fitted to higher cutoffs in small cells, changes it by +0.06 eV. An edge lies between the mesh's points, where the correction is interpolated. The numerical error is about ±0.06 eV, mostly from the basis.", "Spin–orbit coupling narrows r²SCAN's gap by 0.10 eV."], "on_the_method": {"caveats": ["An edge lies between the mesh's points, where the correction is interpolated. The numerical error is about ±0.06 eV, mostly from the basis."], "uncertainty_of_the_calculation": {"band gap": "0.06 eV"}}}, "run_times": {"this_calculation": ["G₀W₀@HSE06 quasiparticle energies with their ground state, 4 runs (12 atoms): from 77 s (3 k-points, 968 bands, 105 eV screening cutoff) to 2.7 min (20 k-points, 906 bands, 100 eV screening cutoff) on 16 vCPUs, summing to 7.8 min.", "G₀W₀@HSE06 quasiparticle energies with their ground state (12 atoms, 3 k-points, 906 bands, 100 eV screening cutoff): 90 s on 4 vCPUs (Intel Xeon).", "G₀W₀@HSE06 quasiparticle energies with their ground state (12 atoms, 3 k-points, 3,512 bands, 260 eV screening cutoff): 4.6 min on 60 vCPUs (AMD EPYC).", "r²SCAN+rVV10 single point with band energies (12 atoms, 81 k-points, bands at 10 k-points): 18 s on 4 vCPUs (AMD EPYC).", "r²SCAN single point, 2 runs (12 atoms): 9 s (24 k-points) and 18 s (120 k-points) on 4 vCPUs (AMD EPYC).", "r²SCAN single point with band energies (12 atoms, 81 k-points, bands at 100 k-points): 24 s on 16 vCPUs (AMD EPYC).", "r²SCAN single point with band energies, 2 runs (12 atoms, 81 k-points): 25 s (bands at 2 k-points) and 30 s (bands at 18 k-points) on 4 vCPUs.", "r²SCAN+SOC single point with band energies (12 atoms, 81 k-points, with a search for the band edges over many further k-points): 33 s on 16 vCPUs (AMD EPYC).", "Together these used 7.1 vCPU-hours."]}}